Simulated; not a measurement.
{"formula": "Sr2PtCu", "space_group": "Amm2", "property": "optical response and colour of a metal", "method": {"name": "r²SCAN", "program": "dft", "known_error": "In our tests on 21 metals, its reflectance near 633 nm missed the measured one by 4 percentage points in the median, but by 19 to 28 in copper, TiN and AuAl₂, and in an earlier test by 38 in VN."}, "notes": ["The spectrum is that of independent particles, without local fields or spin–orbit coupling. The free electrons' damping isn't calculated, but taken as 0.1 eV. The transitions between bands are smeared by 0.1 eV, and their lifetimes, which would smooth peaks and dips, are left out.", "A reflectance is a flat surface's at normal incidence, and the colour is that of its mirror reflection in daylight. They and ε are means over polarisations. The film is free-standing and has that mean ε, and the sunlight is AM1.5G. The sphere is far smaller than the wavelength, and a value for a range is a mean over photon energy.", "r²SCAN puts the filled d bands of Cu too high, so any transitions from them begin too low, in a true metal by some tenths of an eV.", "The lowest plasmon is taken as the first energy at which ε₁ rises through zero with an ε₂ under 2, or under 5 if that zero is sharp. The strongest peak of energy loss can lie far higher."], "caution": "The crystal's structure or ground state is in some doubt; see the notes after the results.", "values": {"unscreened_plasma_energy_of_free_electrons_eV": 3.79, "least_unscreened_plasma_energy_over_polarisations_eV": 2.81, "polarisation_of_plasmon_and_onset": "along a", "lowest_plasmon_eV": 6.66, "interband_onset_eV": null, "reflectance_percent": {"450 nm": 42, "550 nm": 46, "633 nm": 48, "650 nm": 47}, "permittivity_at_633_nm": {"ε1": -1.1, "ε2": 13}, "interband_ε2": {"0.5 eV": 15, "0.75 eV": 13, "1 eV": 14, "1.25 eV": 17, "1.5 eV": 15, "2 eV": 13, "3 eV": 7.1, "5 eV": 3.8}, "plasmonic_quality_−ε1/ε2_at_633_nm": 0.09, "colour_CIELAB": {"L*": 73, "a*": 0, "b*": 5, "C*": 5}, "sunlight_absorbed_by_an_opaque_piece_percent": 51, "daylight_through_a_10_nm_film_percent": 39, "width_of_hyperbolic_range_eV": 0.0, "absorption_of_a_small_sphere_in_water_um2_per_um3": {"400 to 700 nm": 23, "700 to 1350 nm": 9.1}, "mean_interband_ε2_from_800_to_2500_nm": 15}, "structure": {"cell": {"a": 4.41, "b": 4.378, "c": 11.221}, "sites": [["Sr", "2a", 0, 0, 0], ["Sr", "2b", 0.5, 0, 0.2809], ["Pt", "2a", 0, 0, 0.7022], ["Cu", "2b", 0.5, 0, 0.5847]], "relaxed_in": "r²SCAN", "starting_structure": "a calculated one from the Alexandria database"}, "ground_state": {"method": "r²SCAN", "program": "dft", "energy_above_hull_meV_per_atom": 10, "magnetic_order": "none"}, "notes_on_the_results": {"notes": ["The free electrons' plasma energy is 3.79 eV (4.7 along a, 3.7 along b and 2.8 along c). The plasmon is given for light polarised along a, where the crystal conducts best. That polarisation's ε₁ first rises through zero at 0.94 eV, but with an ε₂ of 16 that is too damped to count as a plasmon. The lowest zero that is sharp, or has little loss, is the plasmon at 6.66 eV. By axis, the lowest plasmons are: 6.66 eV (a zero at 0.94 eV is too damped) along a, none under 8 eV (a zero at 1.37 eV is too damped) along b and 7.52 eV (a zero at 0.56 eV is too damped) along c.", "Up to 8 eV, the mean ε₂ of the transitions between bands has a local peak of 18 at 1.2 eV. For light polarised along a, the ε₂ of the transitions between bands is already over 1 at 0.3 eV, the lowest energy that is looked at, so no onset is given. A clear window, in which it stays under 1 just above the plasmon, is looked for only where the plasmon lies under 5 eV.", "At 633 nm, by axis, ε is −6.7 + 18i along a, 0.97 + 9.3i along b and 2.3 + 13i along c. Depending on the polarisation, it reflects 60% along a, 39% along b and 44% along c, a contrast of 21 points.", "The absorption of a small sphere of it in water has no strong, clear peak between 0.5 and 5 eV, but rises to 128 μm² per μm³ by 5 eV. The sphere's plasmon needs ε₁ near −3.5 and a small ε₂.", "From 0.56 eV to 3.82 eV, ε₁ is negative for one polarisation and positive for another, and that is the widest of several such stretches. But to count as hyperbolic it has to be larger in size than ε₂ in both, and no such range is 0.05 eV wide. Within that stretch it comes nearest at 2.48 eV, where ε is −6.8 + 9.3i along a, 3.5 + 6.8i along b and 0.44 + 8.2i along c.", "The remaining notes are on the crystal's structure and ground state.", "Another structure of this formula, one from OQMD in space group P2_1/m, lies 8 meV per atom below the crystal."]}, "run_times": {"this_property": ["r²SCAN single point with independent-particle optics (4 atoms, 560 k-points, 140-point k-mesh for the optics, 76 bands, k·p interpolation between the k-points): 45 s on 4 vCPUs (AMD EPYC)."]}}